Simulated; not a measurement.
{"formula": "Lu3As2Se", "space_group": "P-3m1", "property": "orbital make-up of the electronic states", "method": {"name": "r²SCAN, with Löwdin's projections of the states", "program": "our DFT code", "known_error": "In our tests on 61 crystals, our DFT code and VASP agreed within 0.05 eV on a centre and 1 point on a share nine times in ten, but another choice of orbitals often changes a share by 10 to 60% of itself, and typically moves a centre by 0.1 eV, or by 0.3 for an early metal's d and 0.7 for a metal's p."}, "notes": ["Our DFT code projects the states on free atoms' orbitals, made orthogonal by Löwdin's method, and our own script averages over energy, so counts and shares are approximate.", "A shell's centre is the mean energy of the middle 80% of its filled states, over all its element's atoms, and its marks are the means around their 10% and 90% points. Its count includes its share of the bonds, so a formally empty shell has one too.", "Energies are from the Fermi level, and states are counted down to −12 eV, or −17 for Lu 5d, As 4s, As 4p and Se 4p. A shell may have gaps between its marks, so its centre is a mean and needn't be a level. Weight in a distant band can pull a mark far out, and the centre too.", "Densities of states are of both spins, and are converged to about 5%, except beside narrow peaks and in dips. Those at the Fermi level are averaged over about 0.1 eV, so beside a steep edge they take in its tail.", "The rest of the states lies in shells that aren't named, such as most elements' outer s, or in no orbital, as between the atoms. Most metals' empty p shells aren't projected on, so their neighbours' counts and shares take in part of that weight.", "The d shell of Lu is wide enough to take in part of the neighbours' states, so its weight in the filled states and at the Fermi level can be too high.", "r²SCAN puts Lu's filled 4f levels too high, so their centre is too shallow.", "These states are calculated without spin–orbit coupling, which would split Lu 4f and Se 4p."], "caution": "The crystal's structure or ground state is in some doubt; see the notes after the results.", "structure": {"cell": {"a": 4, "c": 9.819}, "sites": [["Lu", "1a", 0, 0, 0], ["Lu", "2d", "1/3", "2/3", 0.3206], ["As", "2d", "1/3", "2/3", 0.8333], ["Se", "1b", 0, 0, 0.5]], "relaxed_in": "r²SCAN", "starting_structure": "a calculated one from the Open Quantum Materials Database"}, "values": {"filled_shells": {"Lu 5d": {"electrons_per_atom": 2.1, "centre_eV": null, "lower_mark_eV": null, "upper_mark_eV": -1.1}, "Lu 4f": {"electrons_per_atom": 14.0, "centre_eV": -6.03, "lower_mark_eV": -6.2, "upper_mark_eV": -5.7}, "As 4s": {"electrons_per_atom": 1.4, "centre_eV": -11.74, "lower_mark_eV": -12.3, "upper_mark_eV": -10.6}, "As 4p": {"electrons_per_atom": 3.9, "centre_eV": -3.59, "lower_mark_eV": -5.4, "upper_mark_eV": -2.5}, "Se 4p": {"electrons_per_atom": 4.6, "centre_eV": -5.22, "lower_mark_eV": -6.5, "upper_mark_eV": -3.6}}, "states_at_the_fermi_level_per_eV_per_atom": 0.22, "mean_states_per_eV_per_atom_in_ranges_from_the_fermi_level": {"−1.5 to 0 eV": 0.11, "−0.3 to 0 eV": 0.19, "0 to 0.3 eV": 0.27, "0 to 1.5 eV": 0.43}, "shares_at_the_fermi_level_percent": {"Lu 5d": 82, "As 4p": 9, "Se 4p": 4, "the rest": 5}, "states_at_the_fermi_level_per_eV_per_atom_of_its_element": {"Lu 5d": 0.36, "Lu 4f": 0.001, "As 4s": 0.002, "As 4p": 0.057, "Se 4p": 0.046}}, "ground_state": {"method": "r²SCAN", "program": "our DFT code", "energy_above_hull_meV_per_atom": 9, "magnetic_order": "none"}, "notes_on_the_results": {"notes": ["Part of Lu 5d lies far down, among the s bands, which pull its lower mark down to −11.4 eV, and can pull its centre too, which comes out at −4.39 eV, so neither is given as a value.", "Within 1.5 eV of the Fermi level the density of states, per eV and atom and averaged over about 0.1 eV, is highest (0.66) at the upper end of that range. Within 1.5 eV of the Fermi level it is lowest (0.025) at −1.40 eV.", "The remaining notes are on the crystal's structure and ground state.", "The crystal lies 9 meV per atom above another structure of this formula, one built by analogy with a form of Tm₃As₂Se, in space group Immm."]}, "run_times": {"this_property": ["Our DFT code, r²SCAN single point with density of states (6 atoms, 400 k-points, 2,527-point k-mesh for the density of states): 19 s on 16 vCPUs (Intel Xeon)."]}}